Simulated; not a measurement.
{"formula": "Fe2CoNiN", "space_group": "P4/mmm", "property": "relaxed structure and formation energy", "method": {"name": "r²SCAN", "program": "dft", "known_error": "On magnetic metals in our tests, it missed measured formation enthalpies by 0.08 eV per atom and volumes by 2% on average. Its competing phases and elements may have used any of our builds. Put on one zero, their energies agreed within 0.13 meV per atom in nine of ten, but about one magnetic run in fifty ended in another state."}, "notes": ["A learned potential took the relaxation's first steps, and DFT finished it. No distortion of lower symmetry was looked for, except any that an order of spins or orbitals brings, so the crystal may be unstable against one.", "The hull is built from a list of measured and predicted phases of these elements, in the same method. Most of those were relaxed by a learned potential and then loosely by DFT, which in a few left the potential's cell as it was.", "In our tests the cohesive energies of 22 transition metals missed by 0.4 eV per atom on average, and a compound carries its elements' errors in proportion.", "The states at the Fermi level are averaged over about 0.1 eV.", "Our list of phases has no other structure of this formula, so none was compared.", "r²SCAN can give a metal moments that are too large, or that the real one lacks, and can choose the wrong order."], "values": {"formation_energy_eV_per_atom": -0.06, "energy_above_hull_meV_per_atom": 103, "cohesive_energy_eV_per_atom": 4.76, "band_gap_eV": 0.0, "states_at_fermi_level_per_eV_per_atom": 0.53, "unenhanced_sommerfeld_coefficient_mJ_per_K2_per_mol_of_atoms": 1.24, "density_g_per_cm3": 7.65, "volume_Å3_per_atom": 10.57, "magnetic_order": "ferromagnetic", "kind_of_order_is_decided_in_this_method": true, "net_moment_μB_per_formula_unit": 7.75, "dimensions_of_bonding": 3, "is_polar": false, "nearest_neighbours_Å": {"Ni–N": 1.83, "Fe–N": 1.9, "Fe–Co": 2.64}, "neighbours": {"Fe": "2 N at 1.90 Å (180° apart), 4 Co at 2.64 Å, 4 Ni at 2.64 Å and 4 Fe at 2.69 Å", "Co": "8 Fe at 2.64 Å and 4 Ni at 2.69 Å [cuboctahedron]", "Ni": "2 N at 1.83 Å (180° apart), 8 Fe at 2.64 Å and 4 Co at 2.69 Å", "N": "2 Ni at 1.83 Å and 4 Fe at 1.90 Å [NNi₂Fe₄ octahedron]"}, "shortest_distances_of_other_pairs_Å": {"Co–Co": 3.65, "Ni–Ni": 3.65}, "lowest_mixture_of_other_formulas": [{"formula": "FeCo", "space_group": "Pm-3m", "share_of_atoms": 0.4, "formation_energy_eV_per_atom": -0.219, "structure_is_from": "the Materials Project"}, {"formula": "FeN", "space_group": "F-43m", "share_of_atoms": 0.267, "formation_energy_eV_per_atom": -0.15, "structure_is_from": "the Materials Project"}, {"formula": "FeNi3", "space_group": "Pm-3m", "share_of_atoms": 0.267, "formation_energy_eV_per_atom": -0.13, "structure_is_from": "the Materials Project"}, {"formula": "N2", "space_group": "Pa-3", "share_of_atoms": 0.067, "formation_energy_eV_per_atom": -0.016, "structure_is_from": "the Materials Project"}], "energy_above_that_mixture_meV_per_atom": 103}, "structure": {"cell": {"a": 3.804, "c": 3.652}, "sites": [["Fe", "2e", 0, 0.5, 0.5], ["Co", "1a", 0, 0, 0], ["Ni", "1c", 0.5, 0.5, 0], ["N", "1d", 0.5, 0.5, 0.5]], "relaxed_in": "r²SCAN", "before_relaxation": {"source": "a calculated one from the Alexandria database", "space_group": "P4/mmm", "cell": {"a": 3.789, "c": 3.71}, "sites": [["Fe", "2e", 0, 0.5, 0.5], ["Co", "1a", 0, 0, 0], ["Ni", "1c", 0.5, 0.5, 0], ["N", "1d", 0.5, 0.5, 0.5]]}}, "notes_on_the_results": {"notes": ["The formation energy is relative to ferromagnetic bcc Fe, ferromagnetic fcc Co (lower in r²SCAN than its usual form), ferromagnetic fcc Ni and N₂ molecules."]}, "run_times": {"relaxation_and_ground_state": ["The learned potential PET-OMat, first guess at the structure, which DFT may not use (5 atoms): 9 s on 4 vCPUs (AMD EPYC).", "r²SCAN single point, 16 runs: from 5 s (5 atoms, 588 k-points, light settings) to 24 s (10 atoms, 320 k-points, spin-polarised, light settings) on 4 vCPUs (AMD EPYC), summing to 3.4 min.", "r²SCAN single point, 4 runs (spin-polarised): from 10 s (10 atoms, 300 k-points, light settings) to 35 s (20 atoms, 480 k-points) on 16 vCPUs, summing to 86 s.", "r²SCAN relaxation (5 atoms, 686 k-points, spin-polarised, 5 steps): 14 s on 4 vCPUs (AMD EPYC).", "r²SCAN relaxation, 5 runs (spin-polarised): from 19 s (10 atoms, 392 k-points, 7 steps) to 41 s (20 atoms, 196 k-points, 7 steps) on 16 vCPUs (AMD EPYC), summing to 2.3 min.", "r²SCAN single point with band energies (5 atoms, 1,620 k-points, bands at 356 k-points, spin-polarised): 11 s on 16 vCPUs (AMD EPYC).", "Together these used 78 vCPU-minutes."]}}